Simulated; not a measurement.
{"reaction": "[Fe(H₂O)₆]²⁺ + C₃H₂O₄²⁻ ⇌ [Fe(C₃H₂O₄)(H₂O)₄] + 2 H₂O", "what": "Binding of C₃H₂O₄²⁻, to give Fe(II) with 1 × malonate, at a net charge of 0", "ligand": {"name": "malonate", "as_a_neutral_molecule": "C₃H₄O₄", "SMILES_without_its_movable_protons,_and_with_its_donors_numbered": "[O-:1]C(=[O:2])CC([O-:3])=[O:4]"}, "about": "An equilibrium in water at 25 °C and infinite dilution, of the sort that decides what wet etches, cleans and polishes dissolve and keep in solution. A complex here has one central atom, and is given in its lowest form found, with whatever number of bound waters that has. Ions and ligands are crossed to fill series, so many of these species would really precipitate, polymerise or react further, or form too slowly to be seen, and none of that is considered.", "series": ["Binding of C₃H₂O₄²⁻, to give M(II) with 1 × malonate, at a net charge of 0", "Binding of L, with a charge of −2, to give Fe(II) with 1 × L, at a net charge of 0", "Binding of C₃H₂O₄²⁻, to give Fe(II) with n × malonate, at a net charge of +2 − 2n"], "method": {"solvent": "There are two models of the water, both inside a continuum. The fuller one gives each solute 12 explicit outer waters, beyond any that are bound to its centre. The other has no outer waters. The continuum has no hydrogen bonds, and hydrates small or highly charged ions too weakly, so without outer waters a reaction that neutralises charge is often too favourable by many powers of ten.", "structures": "The learned potential OrbMol-v2, with a cheap continuum and corrections from DFT, searched the number of bound waters, the donors, the protons' places, the shape and the conformation. The lowest forms were then relaxed in B3LYP-D4 by PySCF, in C-PCM water with SMD's radii, with def2-SVP on H to F, def2-TZVP on heavier atoms (less the main groups' f functions), and diffuse functions on N, chalcogens and halogens. They were ranked by their free energy in ωB97M-V, the main method, less 8 kJ/mol for each bound water, which is our estimate of its gain from outer waters. The lowest was given outer waters, as were any close second and any likely form with one or two more bound waters, which may last only among outer ones. The lowest of those was then taken, by that method and the potential's vibrations, or by DFT's own where those were in doubt. It's used in every method. The model with no outer waters uses the form from which that cluster was begun, which needn't be its own lowest. Except under its clusters, a species is described below as it is with no outer waters.", "outer_waters": "The learned potential searched about 250 arrangements of the outer waters on that form, and B3LYP-D4 relaxed the whole of the likeliest cluster in which the solute keeps its protons and ligands. Its vibrations are from one-sided differences of DFT's forces, less the potential's estimate of their anharmonic error. A solute X has the chemical potential of X(H₂O)₁₂, less that of (H₂O)₁₂ at a twelfth of the liquid's concentration. One minimum so stands for the liquid's many arrangements. Bound waters may come off as it relaxes, which leaves more than 12 outer ones, and those further ones are subtracted at water's own chemical potential. The solute's conformation isn't searched again among the waters, so it may keep an inner hydrogen bond that they would really open. A free ligand, or an ion with only water's ligands, usually has the mean of two or three independent searches. Any CCSD(T) value with outer waters is ωB97M-V's, plus what CCSD(T) changes in the reaction without them, in which each proton is for this counted as H₃O⁺ less H₂O. There is none if a species has another form among the waters.", "free_energies": "All methods share the terms for nuclear motion: a rigid rotor with B3LYP-D4's unscaled harmonic vibrations, from differences of its forces, with Grimme's free-rotor entropy for modes under about 100 cm⁻¹. Small imaginary wavenumbers, which waters' nearly free turns often give, count as real. The terms include the spin's multiplicity and the symmetry number, which for a complex and its clusters is that of its donors on the nearest ideal polyhedron, halved if it's chiral and its ligand isn't. A linear complex has the whole molecule's, if that is larger. Other forms, conformers and orbital degeneracy aren't counted. Solutes are at 1 mol/L, and water is the pure liquid.", "energies": "Final energies are single points by PySCF, in the def2-TZVPD basis with density fitting, in SMD's continuum of water at 25 °C, with SMD18's radii for Br and I and at least 2 Å for each metal. Elements past Kr have def2's scalar-relativistic core potentials, and there is no other relativity, no spin–orbit coupling and no counterpoise correction. The second continuum is C-PCM, with 1.2 times the van der Waals radii (1.32 Å for H, and at least 2.4 Å for metals) and no surface tensions. The values in a vacuum are on the same structures. There most ions with two or more negative charges don't bind their last electrons, which only the basis holds in. Open shells are unrestricted. Several fillings of the centre's open shell were tried where its levels lie close.", "water": "With outer waters, a water molecule's chemical potential is the step from (H₂O)₁₂ to (H₂O)₁₃, by the means of about 16 searches of each. Without them, it's that of one molecule in the continuum, at 55.34 mol/L.", "properties": "Charges, spins and Wiberg's bond orders are of ωB97M-V's orbitals in SMD, in intrinsic atomic orbitals that are built on the free atoms' Hartree–Fock orbitals. The frontier levels are that calculation's too, where the lowest empty one is often a diffuse state, and the dipole is about the centre of mass.", "tests": "Of 464 species that were searched again with twice the starts, 13 came out over 14 kJ/mol lower with outer waters, which is 2.5 powers of ten in a constant, and 13 as much higher. The largest fall was 25 kJ/mol. Of 925 searches of outer waters on ions that had several, 1 ended over 25 kJ/mol above their middle one, or the lower of two. Such a stray is left out, but wouldn't be noticed in a complex with a ligand, which nearly always has only one. In 189 reactions with no outer waters, ωB97M-V/def2-QZVPPD was 2.9 kJ/mol from the main method on average (4.2% of their free energies' mean size). In 189 reactions with no outer waters, ωB97M-V by Psi4 was 0.9 kJ/mol from the main method on average (1.3% of their free energies' mean size).", "runs": "The runs below include those on rival forms, whose warnings needn't apply to the forms that are used."}, "results": [{"model": "with 12 outer waters", "equation": "[Fe(H₂O)₆]²⁺ + C₃H₂O₄²⁻ ⇌ [Fe(C₃H₂O₄)(H₂O)₄] + 2 H₂O", "known_error": "Against 553 binding constants that were measured, or follow from measured constants, ωB97M-V's values with 12 outer waters were 2.5 powers of ten off on average (50% of their mean size), with a mean error of +1.8. The other methods' average misses were: PBE0-D3(BJ) 3.3, r²SCAN-D4 2.9, CCSD(T) 2.5 (on 131). Between like-charged cases that differ only in the ion or the ligand, the 2741 changes were off by 67% of their measured mean size, and 92% of the 1754 of a power of ten or more had the right sign. Within one oxidation state, the 2708 changes were off by 67% of their measured mean size, and 92% of the 1736 of a power of ten or more had the right sign. The check of ωB97M-V, whose marks were 2 powers of ten, 50% and 85%, was missed. For the 172 with a ligand that we class, like this one, as binding by two donors, the mean error was +2.3, with a standard deviation of 1.8. For the 77 with this case's charges, the mean error was +2.1, with a standard deviation of 2.1. For the 8 with this ion, the mean error was +4.6, with a standard deviation of 3.8. For the 6 with this ligand, the mean error was +1.2, with a standard deviation of 2.1.", "scatter": "Independent searches of one solute's outer waters scatter by about 6 kJ/mol, which here is a standard deviation of about 1.3 in the value.", "log₁₀ K of binding": {"ωB97M-V": 5.0, "PBE0-D3(BJ)": 6.7, "r²SCAN-D4": 6.5}, "agreement": "The 3 methods agree in sign, and span 1.7, or 34% of ωB97M-V's value. They share the structures and the model of the water, whose errors aren't in that spread."}, {"model": "with no outer waters", "equation": "[Fe(H₂O)₆]²⁺ + C₃H₂O₄²⁻ ⇌ [Fe(C₃H₂O₄)(H₂O)₄] + 2 H₂O", "known_error": "Against 553 binding constants that were measured, or follow from measured constants, ωB97M-V's values with no outer waters were 9.3 powers of ten off on average (185% of their mean size), with a mean error of +9.3. The other methods' average misses were: PBE0-D3(BJ) 10.0, r²SCAN-D4 10.1, LC-ωPBE-D3(BJ) 10.4, CCSD(T) 9.1 (on 188). Between like-charged cases that differ only in the ion or the ligand, the 2741 changes were off by 121% of their measured mean size, and 93% of the 1754 of a power of ten or more had the right sign. Within one oxidation state, the 2708 changes were off by 120% of their measured mean size, and 93% of the 1736 of a power of ten or more had the right sign. The check of ωB97M-V, whose marks were 2 powers of ten, 50% and 85%, was missed. For the 172 with a ligand that we class, like this one, as binding by two donors, the mean error was +9.8, with a standard deviation of 4.6. For the 77 with this case's charges, the mean error was +10.2, with a standard deviation of 3.4. For the 8 with this ion, the mean error was +8.9, with a standard deviation of 8.7. For the 6 with this ligand, the mean error was +11.8, with a standard deviation of 3.9.", "log₁₀ K of binding": {"ωB97M-V": 12.8, "PBE0-D3(BJ)": 13.0, "r²SCAN-D4": 13.7, "LC-ωPBE-D3(BJ)": 13.2}, "agreement": "The 4 methods agree in sign, and span 0.9, or 7% of ωB97M-V's value. They share the structures and the model of the water, whose errors aren't in that spread.", "in_another_continuum": {"ωB97M-V in C-PCM": 19.0}}], "free_energy's_parts_kJ_per_mol": {"ωB97M-V energy in a vacuum": -1484.4, "ωB97M-V SMD solvation": 1417.9, "B3LYP-D4 nuclear motion, with spin and symmetry": -6.3, "total with no outer waters": -72.8, "ωB97M-V change to the model with outer waters": 44.0, "total with 12 outer waters": -28.8}, "species": [{"species": "[Fe(H₂O)₆]²⁺", "spin": "quintet", "spins_tried": ["quintet"], "ωB97M-V_⟨S²⟩": 6.005, "coordination_number": 6, "shape": "octahedral", "bonds_to_the_centre": [{"donor": "H₂O", "B3LYP-D4_lengths_Å": [2.141, 2.148, 2.154, 2.154, 2.155, 2.157], "ωB97M-V_bond_orders": [0.17, 0.17, 0.16, 0.16, 0.16, 0.16]}], "ωB97M-V_charges_e": {"Fe": 1.45, "H₂O, on average": 0.09}, "ωB97M-V_spin_on_the_centre": 3.8, "most_positive_proton": {"on": "O", "ωB97M-V_charge_e": 0.437, "B3LYP-D4_bond_length_Å": 0.971}, "ωB97M-V_levels_eV": {"highest filled": -8.986, "lowest empty": 0.289}, "ωB97M-V_dipole_D": 6.34, "ωB97M-V_SMD_solvation_energy_kJ_per_mol": -913.9, "B3LYP-D4_zero_point_energy_kJ_per_mol": 380.4, "symmetry_number": 24, "searched": {"relaxations by the learned potential": 264, "constitutions ranked by DFT": 10, "forms that DFT began to relax": 6}, "other_forms": [{"form": "[Fe(H₂O)₅]²⁺", "spin": "quintet", "shape": "trigonal bipyramidal", "donors": {"H₂O": 5}, "free_energy_above_it_with_no_outer_waters_kJ_per_mol": {"ωB97M-V": 20.1, "PBE0-D3(BJ)": 16.0, "r²SCAN-D4": 21.0, "LC-ωPBE-D3(BJ)": 14.2}}], "its_clusters_with_outer_waters": [{"hydrogen_bonds_given_to_the_outer_waters": 12, "hydrogen_bonds_taken_from_them": 2, "ωB97M-V_charge_on_them_e": 0.67, "B3LYP-D4_bonds_to_the_centre_Å": {"H₂O": [2.131, 2.146, 2.166, 2.175, 2.197, 2.209]}, "ωB97M-V_chemical_potential_less_that_with_no_outer_waters_kJ_per_mol": -25.3}, {"hydrogen_bonds_given_to_the_outer_waters": 11, "hydrogen_bonds_taken_from_them": 3, "ωB97M-V_charge_on_them_e": 0.6, "B3LYP-D4_bonds_to_the_centre_Å": {"H₂O": [2.154, 2.155, 2.157, 2.172, 2.178, 2.193]}, "ωB97M-V_chemical_potential_less_that_with_no_outer_waters_kJ_per_mol": -16.6}, {"hydrogen_bonds_given_to_the_outer_waters": 12, "hydrogen_bonds_taken_from_them": 3, "ωB97M-V_charge_on_them_e": 0.61, "B3LYP-D4_bonds_to_the_centre_Å": {"H₂O": [2.089, 2.152, 2.157, 2.18, 2.237, 2.241]}, "ωB97M-V_chemical_potential_less_that_with_no_outer_waters_kJ_per_mol": -15.1}]}, {"species": "C₃H₂O₄²⁻", "spin": "singlet", "ωB97M-V_most_negative_donor's_charge_e": -0.79, "ωB97M-V_levels_eV": {"highest filled": -9.178, "lowest empty": 1.145}, "ωB97M-V_dipole_D": 4.65, "ωB97M-V_SMD_solvation_energy_kJ_per_mol": -908.0, "B3LYP-D4_zero_point_energy_kJ_per_mol": 134.9, "symmetry_number": 1, "searched": {"relaxations by the learned potential": 176, "constitutions ranked by DFT": 1, "forms that DFT began to relax": 2}, "its_clusters_with_outer_waters": [{"hydrogen_bonds_given_to_the_outer_waters": 0, "hydrogen_bonds_taken_from_them": 9, "ωB97M-V_charge_on_them_e": -0.65, "ωB97M-V_chemical_potential_less_that_with_no_outer_waters_kJ_per_mol": -29.5}, {"hydrogen_bonds_given_to_the_outer_waters": 0, "hydrogen_bonds_taken_from_them": 9, "ωB97M-V_charge_on_them_e": -0.65, "ωB97M-V_chemical_potential_less_that_with_no_outer_waters_kJ_per_mol": -34.2}, {"hydrogen_bonds_given_to_the_outer_waters": 0, "hydrogen_bonds_taken_from_them": 9, "ωB97M-V_charge_on_them_e": -0.63, "ωB97M-V_chemical_potential_less_that_with_no_outer_waters_kJ_per_mol": -34.3}]}, {"species": "[Fe(C₃H₂O₄)(H₂O)₄]", "spin": "quintet", "spins_tried": ["quintet"], "ωB97M-V_⟨S²⟩": 6.006, "coordination_number": 6, "shape": "octahedral", "opposite_each_other": ["H₂O and H₂O", "H₂O and carboxyl O of C₃H₂O₄", "H₂O and carboxyl O of C₃H₂O₄"], "bonds_to_the_centre": [{"donor": "carboxyl O of C₃H₂O₄", "B3LYP-D4_lengths_Å": [2.031, 2.106], "ωB97M-V_bond_orders": [0.24, 0.18]}, {"donor": "H₂O", "B3LYP-D4_lengths_Å": [2.171, 2.189, 2.206, 2.214], "ωB97M-V_bond_orders": [0.15, 0.15, 0.14, 0.14]}], "ωB97M-V_charges_e": {"Fe": 1.42, "C₃H₂O₄": -1.74, "H₂O, on average": 0.08}, "ωB97M-V_spin_on_the_centre": 3.78, "most_positive_proton": {"on": "O", "ωB97M-V_charge_e": 0.432, "B3LYP-D4_bond_length_Å": 0.971}, "ωB97M-V_levels_eV": {"highest filled": -8.297, "lowest empty": 0.497}, "ωB97M-V_dipole_D": 26.75, "ωB97M-V_SMD_solvation_energy_kJ_per_mol": -342.4, "B3LYP-D4_zero_point_energy_kJ_per_mol": 395.0, "symmetry_number": 2, "searched": {"relaxations by the learned potential": 660, "constitutions ranked by DFT": 91, "forms that DFT began to relax": 10}, "other_forms": [{"form": "[Fe(C₃H₂O₄)(H₂O)₅]", "spin": "quintet", "shape": "octahedral", "donors": {"carboxyl O of C₃H₂O₄": 1, "H₂O": 5}, "free_energy_above_it_with_no_outer_waters_kJ_per_mol": {"ωB97M-V": 22.3, "PBE0-D3(BJ)": 21.8, "r²SCAN-D4": 18.5, "LC-ωPBE-D3(BJ)": 27.3}}, {"form": "[Fe(C₃H₂O₄)(H₂O)₃]", "spin": "quintet", "shape": "trigonal bipyramidal", "donors": {"carboxyl O of C₃H₂O₄": 2, "H₂O": 3}, "free_energy_above_it_with_no_outer_waters_kJ_per_mol": {"ωB97M-V": 8.9, "PBE0-D3(BJ)": 3.7, "r²SCAN-D4": 7.3, "LC-ωPBE-D3(BJ)": 2.6}}], "B3LYP-D4_harmonic_wavenumbers_cm⁻¹": "40 54 66 79 86 93 102 105 109 117 120 128 145 146 162 197 211 228 274 283 300 316 328 339 367 399 406 448 483 506 510 525 565 657 712 818 949 967 973 1163 1288 1349 1407 1434 1573 1576 1578 1584 1588 1611 3055 3157 3751 3758 3758 3760 3825 3833 3834 3836", "B3LYP-D4_atoms_Å": "Fe 0.000 0.000 0.000; O -0.732 3.821 1.641; C -0.438 2.881 0.871; O -0.365 1.662 1.242; C -0.115 3.213 -0.591; C -0.819 2.361 -1.648; O -0.722 1.083 -1.559; O -1.433 2.929 -2.569; H 0.969 3.041 -0.717; H -0.316 4.272 -0.781; O 2.093 0.587 -0.419; O 0.352 -1.794 -1.171; O 0.776 -1.047 1.759; O -2.003 -0.796 0.469; H 2.430 1.292 0.157; H 2.753 -0.123 -0.364; H 1.268 -2.086 -1.304; H -0.148 -2.596 -0.951; H 0.475 -1.965 1.863; H 0.552 -0.609 2.597; H -2.114 -1.760 0.470; H -2.379 -0.494 1.311", "its_clusters_with_outer_waters": [{"hydrogen_bonds_given_to_the_outer_waters": 8, "hydrogen_bonds_taken_from_them": 5, "ωB97M-V_charge_on_them_e": 0.16, "B3LYP-D4_bonds_to_the_centre_Å": {"carboxyl O of C₃H₂O₄": [2.087, 2.124], "H₂O": [2.157, 2.162, 2.187, 2.238]}, "ωB97M-V_chemical_potential_less_that_with_no_outer_waters_kJ_per_mol": -25.8}], "the_first_cluster's_B3LYP-D4_atoms_Å": "Fe 0.000 0.000 0.000; O -0.203 3.980 1.432; C -0.174 3.005 0.648; O -0.460 1.815 1.002; C 0.257 3.256 -0.798; C -0.400 2.389 -1.865; O -0.340 1.115 -1.731; O -0.939 2.949 -2.842; H 1.339 3.041 -0.831; H 0.118 4.315 -1.039; O 2.176 0.496 -0.166; O 0.509 -1.870 -0.947; O 0.351 -0.953 1.909; O -2.124 -0.513 0.100; H 2.661 0.082 0.585; H 2.509 0.039 -0.970; H 1.318 -1.744 -1.497; H -0.154 -2.298 -1.535; H -0.090 -1.844 1.964; H 0.058 -0.433 2.703; H -2.367 -1.467 0.047; H -2.505 -0.166 0.935; O 1.515 -0.580 -4.775; H 1.594 -1.306 -5.411; H 0.560 -0.569 -4.509; O -2.393 1.710 -4.795; H -3.328 1.790 -4.552; H -1.897 2.169 -4.069; O -1.033 -0.473 -3.795; H -0.792 0.089 -3.011; H -1.635 0.117 -4.303; O -0.417 0.442 4.102; H -0.066 0.145 4.954; H -0.370 1.435 4.113; O -3.354 3.147 4.020; H -3.248 2.357 3.439; H -3.800 2.815 4.815; O -1.412 -2.879 -2.671; H -1.392 -2.026 -3.183; H -1.120 -3.573 -3.281; O -2.643 0.985 2.408; H -2.184 0.512 3.127; H -1.892 1.443 1.956; O -0.520 3.173 4.060; H -1.491 3.254 4.182; H -0.380 3.459 3.122; O 2.698 -1.090 -2.390; H 2.340 -0.916 -3.301; H 3.496 -1.627 -2.509; O 3.088 -0.814 2.093; H 3.524 -1.657 1.895; H 2.125 -1.024 2.131; O -0.799 -3.388 1.895; H -1.309 -3.610 2.688; H -1.454 -3.389 1.158; O -2.566 -3.192 -0.230; H -3.460 -3.564 -0.243; H -2.244 -3.200 -1.164"}], "run_times": ["a search by a learned potential (OrbMol-v2, with a cheap continuum), with single points by B3LYP-D4 in C-PCM water in PySCF, 3 runs (3 to 22 atoms): 18 to 228 s each on 8 vCPUs (AMD EPYC).", "relaxation of the likeliest forms by B3LYP-D4 in C-PCM water, in PySCF, 2 runs (19 to 22 atoms): 346 to 1,075 s each on 8 vCPUs (AMD EPYC).", "a search by a learned potential (OrbMol-v2, with a cheap continuum), with single points and forces by B3LYP-D4 in C-PCM water in PySCF (22 atoms): 222 s on 8 vCPUs (AMD EPYC).", "relaxation of the likeliest forms by B3LYP-D4 in C-PCM water, in PySCF, 2 runs (3 to 9 atoms): 17 to 71 s each on 4 vCPUs (AMD EPYC).", "vibrations by B3LYP-D4 in C-PCM water, in PySCF, 2 runs (3 to 9 atoms): 5 to 139 s each on 4 vCPUs (AMD EPYC).", "def2-TZVPD single points in PySCF, in four functionals in SMD water, and in ωB97M-V also in C-PCM and a vacuum, 11 runs (3 to 22 atoms): 11 to 1,135 s each on 4 vCPUs (AMD EPYC, Intel Xeon).", "vibrations by B3LYP-D4 in C-PCM water, in PySCF, 6 runs (16 to 25 atoms): 232 to 1,248 s each on 16 vCPUs (AMD EPYC, Intel Xeon).", "a search of outer waters by a learned potential (OrbMol-v2, with a cheap continuum), 7 runs (45 to 58 atoms): 600 to 1,427 s each on 32 vCPUs (AMD EPYC, Intel Xeon).", "relaxation with outer waters by B3LYP-D4 in C-PCM water, in PySCF, 6 runs (45 to 55 atoms): 764 to 2,263 s each on 16 vCPUs (AMD EPYC, Intel Xeon).", "vibrations with outer waters by B3LYP-D4 in C-PCM water, in PySCF, 16 runs (45 to 58 atoms): 1,426 to 2,671 s each on 32 vCPUs (AMD EPYC, Intel Xeon).", "def2-TZVPD single points in PySCF, in three functionals in SMD water, 6 runs (45 to 55 atoms): 601 to 1,349 s each on 16 vCPUs (AMD EPYC, Intel Xeon).", "a search by a learned potential (OrbMol-v2, with a cheap continuum), with single points by B3LYP-D4 in C-PCM water in PySCF (25 atoms): 532 s on 16 vCPUs (Intel Xeon).", "relaxation of the likeliest forms by B3LYP-D4 in C-PCM water, in PySCF, 2 runs (22 to 25 atoms): 479 to 2,140 s each on 16 vCPUs (AMD EPYC).", "a search by a learned potential (OrbMol-v2, with a cheap continuum), with single points and forces by B3LYP-D4 in C-PCM water in PySCF, 2 runs (25 atoms): 1,098 to 1,466 s each on 16 vCPUs (AMD EPYC).", "def2-TZVPD single points in PySCF, in four functionals in SMD water, and in ωB97M-V also in C-PCM and a vacuum, 2 runs (25 atoms): 717 to 1,269 s each on 8 vCPUs (AMD EPYC, Intel Xeon).", "relaxation with outer waters by B3LYP-D4 in C-PCM water, in PySCF (58 atoms): 1,701 s on 32 vCPUs (Intel Xeon).", "def2-TZVPD single points in PySCF, in three functionals in SMD water (58 atoms): 1,428 s on 32 vCPUs (Intel Xeon)."]}